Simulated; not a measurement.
{"formula": "TbNiSb", "space_group": "F-43m", "property": "phonon spectrum", "method": {"name": "harmonic phonons by finite displacements in r²SCAN", "program": "Our DFT code for the forces and phonopy 4.13 for the interpolation, with our own scripts for the force constants and sums", "known_error": "In our tests of r²SCAN on insulators without moments, the highest optical frequency at Γ, without any longitudinal shift, was typically 1.3% from the measured one (91 crystals) and the entropy at 298 K 1.2% (62), with nine in ten within about 6 and 4%, but one soft polar mode was 30% too low."}, "notes": ["The force constants are from frozen waves at 8 distinct wavevectors, on a superlattice that is at least 17 Å across.", "The LO–TO splitting is from Born charges and ε∞ found by perturbation theory in our DFT code with r²SCAN.", "The optical frequencies at Γ are without the shift of the longitudinal modes.", "The sums over the modes are given whether or not the crystal survives to each temperature, and leave out anharmonicity and thermal expansion.", "The sums also lack the part of the 4f electrons that are held in the core.", "An instability between the calculated wavevectors could be missed, as could a weak one to a uniform strain.", "The Debye temperature is that of a Debye spectrum with the same mean frequency, and can lie far from the usual one, which rests on the sound waves.", "The dispersion's lines are in the reciprocal axes of the conventional cell, and run from Γ up to the wave that doubles the primitive cell. A point with * is interpolated, which is least sure for the lowest branches, and can make a real mode imaginary. At ζ = 0 the longitudinal modes have their shift for that direction.", "Our tests of these vibrations against measurement had no crystal with a partly filled 4f shell in the core.", "The values leave out spin–orbit coupling.", "The remaining notes are on the crystal's structure and ground state.", "Tb is calculated as trivalent, with its 4f electrons held in the core, so their moment and levels are left out. Its PAW file is pslibrary's, regenerated with an added f projector that was set by agreement with VASP.", "The ground state's values with spin–orbit coupling are our DFT code's without it, plus the changes that VASP finds in r²SCAN, since our DFT code can't add it with our PAW files that hold 4f electrons in the core."], "caution": "The crystal's structure or ground state is in some doubt; see the notes after the results.", "values": {"has_imaginary_modes": false, "highest_frequency_cm-1": 187, "optical_frequencies_at_gamma_cm-1": [162, 162, 162, 172, 172, 172], "highest_longitudinal_frequency_at_gamma_cm-1": 186, "frequencies_at_zone_boundary_cm-1": {"X": [83, 84, 84, 143, 143, 169, 175, 175, 181], "L": [98, 98, 135, 135, 137, 156, 169, 170, 170]}, "dispersion_cm-1": {"(ζ, 0, 0)": {"ζ = 0": [0, 0, 0, 162, 162, 162, 172, 172, 186], "ζ = 1/4*": [30, 30, 62, 155, 159, 159, 173, 173, 186], "ζ = 1/2": [56, 56, 110, 137, 155, 155, 174, 174, 186], "ζ = 3/4*": [76, 76, 98, 148, 148, 155, 174, 174, 183], "ζ = 1": [83, 84, 84, 143, 143, 169, 175, 175, 181]}, "(ζ, ζ, 0)": {"ζ = 0": [0, 0, 0, 162, 162, 162, 172, 172, 186], "ζ = 1/4*": [42, 55, 79, 152, 154, 161, 170, 173, 186], "ζ = 1/2": [74, 97, 126, 136, 141, 159, 167, 169, 182], "ζ = 3/4*": [82, 96, 102, 137, 150, 164, 170, 171, 179], "ζ = 1": [83, 84, 84, 143, 143, 169, 175, 175, 181]}, "(ζ, ζ, ζ)": {"ζ = 0": [0, 0, 0, 162, 162, 162, 172, 172, 186], "ζ = 1/8*": [32, 32, 49, 159, 159, 160, 172, 172, 187], "ζ = 1/4": [61, 61, 92, 153, 153, 154, 171, 171, 186], "ζ = 3/8*": [86, 86, 125, 143, 143, 151, 170, 170, 178], "ζ = 1/2": [98, 98, 135, 135, 137, 156, 169, 170, 170]}}, "density_of_states": {"bin_width_cm-1": 10, "percent_of_modes": [0, 0, 0, 0, 1, 1, 2, 4, 9, 7, 3, 5, 2, 6, 11, 15, 10, 19, 6]}, "mean_frequency_cm-1": 138, "mean_frequency_by_element_cm-1": {"Tb": 121, "Ni": 155, "Sb": 137}, "debye_temperature_of_the_mean_frequency_K": 264, "widest_gap_cm-1": 0, "zero_point_energy_meV_per_atom": 25.6, "vibrational_free_energy_meV_per_atom": {"50 K": 25, "100 K": 21, "200 K": -1, "298 K": -34, "600 K": -179, "1000 K": -431}, "vibrational_entropy_J_per_K_mol_atoms": {"50 K": 3.7, "100 K": 13.0, "200 K": 27.5, "298 K": 36.8, "600 K": 53.9, "1000 K": 66.6}, "isochoric_heat_capacity_J_per_K_mol_atoms": {"50 K": 8.5, "100 K": 18.0, "200 K": 22.9, "298 K": 24.0, "600 K": 24.7, "1000 K": 24.9}, "isochoric_specific_heat_at_298_K_J_per_g_K": 0.212, "mean_on_site_force_constant_N_per_m": {"Tb": 152, "Ni": 86, "Sb": 143}, "rms_displacement_along_one_axis_at_298_K_Å": {"Tb": 0.071, "Ni": 0.084, "Sb": 0.07}, "rms_displacement_along_one_axis_at_0_K_Å": {"Tb": 0.032, "Ni": 0.045, "Sb": 0.034}}, "structure": {"cell": {"a": 6.333}, "sites": [["Tb", "4a", 0, 0, 0], ["Ni", "4c", 0.25, 0.25, 0.25], ["Sb", "4b", 0.5, 0.5, 0.5]], "relaxed_in": "r²SCAN", "starting_structure": "a measured one from the Crystallography Open Database"}, "ground_state": {"method": "r²SCAN", "program": "our DFT code", "energy_above_hull_meV_per_atom": 0, "magnetic_order_without_4f_moments": "none"}, "notes_on_the_results": {"notes": ["The zone's boundary is listed only where a wave doubles the cell. The softest mode there has 62% of its kinetic energy on Tb and 38% on Sb, and moves the atoms mostly along the wavevector. Tb moves furthest.", "The spectrum has no gap wider than 6 cm⁻¹.", "The remaining notes are on the crystal's structure and ground state.", "Learned potentials relaxed some other structures of this formula and put them higher, and DFT didn't calculate them, so one may still be lower.", "Without spin–orbit coupling, a narrow gap in r²SCAN of a compound of Sb, Te, Hg or Tl can be too wide as well as too narrow."]}, "run_times": {"this_property": ["Our DFT code, r²SCAN single point, 3 runs (3 atoms, 1,024 k-points): 10 to 45 s each on 4 vCPUs (AMD EPYC), summing to 96 s.", "Our DFT code, r²SCAN single point, 21 runs: from 21 s (6 atoms, 512 k-points) to 50 s (12 atoms, 256 k-points) on 16 vCPUs (AMD EPYC), summing to 13 min.", "Our DFT code, r²SCAN DFPT permittivity and Born charges with their ground state (3 atoms, 7×7×7 k-mesh, 10×10×10 non-uniform k-mesh for the field's response in a reduced basis): 76 s on 4 vCPUs (AMD EPYC).", "phonopy, phonon spectrum and thermal properties from given force constants (3 atoms): 1 s on 4 vCPUs (Intel Xeon).", "phonopy, phonon density of states from given force constants (3 atoms): 2 s on 4 vCPUs (Intel Xeon).", "phonopy, phonon dispersion from given force constants (3 atoms): 1 s on 4 vCPUs (Intel Xeon).", "Together these used 3.7 vCPU-hours."]}}